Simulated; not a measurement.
{"formula": "Ca2PdSi3", "space_group": "P6/mmm", "property": "electric field gradients and quadrupole couplings", "method": {"name": "r²SCAN", "program": "our DFT code", "known_error": "In our tests on 74 crystals, 83 quadrupole couplings of various elements lay typically 10% from the measured ones, and within 25% four times in five, though small ones can be far off."}, "notes": ["The gradients are for atoms at rest. Vzz is the tensor's principal value of largest size. A coupling is the size of eQVzz/h, for the isotope's tabulated quadrupole moment Q (Stone, IAEA, INDC(NDS)-0833, 2021). A site's number counts its element's sites in the structure's order.", "The gradient at Pd is what is left of large parts that cancel. In our repeats of gradients over 0.3 × 10²¹ V/m² that passed our other checks, our DFT code's and VASP's sizes differed by over a quarter at 3 of 36 sites of Pd and 12 of 55 of Pt."], "caution": "Some of these results are doubtful; see the notes after them.", "values": {"sites": {"Ca1": {"Vzz_1e21_V_per_m2": 0.01}, "Ca2": {"Vzz_1e21_V_per_m2": 1.1, "asymmetry": 0.42, "Vzz_axis": "at right angles to c", "isotope": "43Ca", "quadrupole_coupling_size_MHz": 1.09, "highest_NQR_line_MHz": 0.229}, "Pd": {"Vzz_1e21_V_per_m2": 18.0, "asymmetry": 0.0, "isotope": "105Pd", "quadrupole_coupling_size_MHz": 287, "highest_NQR_line_MHz": 86.0}, "Si": {"Vzz_1e21_V_per_m2": -2.39, "asymmetry": 0.47}}}, "structure": {"cell": {"a": 8.225, "c": 4.218}, "sites": [["Ca", "1a", 0, 0, 0], ["Ca", "3f", 0.5, 0, 0], ["Pd", "2d", "1/3", "2/3", 0.5], ["Si", "6m", 0.1651, 0.3302, 0.5]], "relaxed_in": "r²SCAN", "starting_structure": "a guess, made by putting other elements into another crystal's structure, and relaxing or resizing it with learned potentials"}, "ground_state": {"method": "r²SCAN", "program": "our DFT code", "energy_above_hull_meV_per_atom": 0, "magnetic_order": "none"}, "notes_on_the_results": {"notes": ["At Ca1, a coarser mesh of k-points changes the gradient by 195%.", "At Ca2, a coarser mesh of k-points changes the gradient by 5%.", "At Pd and Si, a coarser mesh of k-points may change the gradient by up to a quarter, or by 0.04 × 10²¹ V/m² where it is small.", "At Ca1 the asymmetry comes out as 0.00, with Vzz along c, and 43Ca's coupling and highest NQR line as 0.014 and 0.003 MHz. Only Vzz is given as a value, and it shows only that the gradient is near zero, since in a metal so small a one may be mostly the k-mesh's noise."]}, "run_times": {"this_property": ["Our DFT code, r²SCAN single point with electric field gradients (12 atoms, 960 k-points): 9 s on 16 vCPUs (AMD EPYC).", "Our DFT code, r²SCAN single point with electric field gradients (12 atoms, 432 k-points): 16 s on 4 vCPUs (AMD EPYC).", "Together these used 3.5 vCPU-minutes."]}}